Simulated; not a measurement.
{"defect": "a vacancy of As", "passivant": "N", "place": "2.0 Å into the In₀.₅Ga₀.₅As from interface 1, the upper cation-terminated (001) face of In₀.₅Ga₀.₅As under Al₂O₃", "stack": "Al₂O₃ on cation-terminated In₀.₅Ga₀.₅As(001)", "series": ["the passivants of one As vacancy (at As89, a vacancy of As) in a stack of Al₂O₃ on cation-terminated In₀.₅Ga₀.₅As(001), by the passivant"], "model": "The clean cell has 262 atoms and is 11.8 × 11.7 Å in the plane. It repeats 19 Å of In₀.₅Ga₀.₅As and 13 Å of amorphous Al₂O₃, with no vacuum. The cell is a periodic stack of 19 Å of In₀.₅Ga₀.₅As(001), at its own r²SCAN lattice in the plane, and 13 Å of amorphous Al₂O₃, of about 3.2 g/cm³. The alloy is ordered, with In and Ga in alternate planes that are normal to the interface. The channel's two faces have 19 In–O, 14 Ga–O and 2 Ga–H bonds. The film has just enough oxygen to close every shell. The learned potentials NEP89 and PET-MAD melted the film and cooled it over about 140 ps, with restraints that kept the faces' chosen bonds, the layers and a small dipole, and kept it from crystallising. It was chosen from several such quenches for a clean gap and a weak field in the channel, in r²SCAN. r²SCAN made and undid 12 defects in it, to let it settle, and relaxed its atoms and its period. A real interface has many local structures, and this is only one model. The disorder of so small a cell leaves a built-in field of about 0.5 V/nm in the film, in HSE06, which shifts its levels with depth.", "method": "Plane-wave PAW DFT in our DFT code, with waves that fade out about a cutoff of 510 eV and end at 561, the one k-point (¼, ¼, ¼) and 0.01 eV of Gaussian smearing. The meta-GGA r²SCAN and the screened hybrid HSE06 each relaxed all the atoms, at a fixed lattice. The learned potential PET-MAD, which knows no charge, relaxed 76 starts of the bare defect and 50 with the passivant, and proposed their forms. Rough neutral single points, and then the relaxed states' orbitals, suggested which charges could be stable with the Fermi level between about -0.2 and 1.2 eV on HSE06's scale below. No charge past ±4 was tried, nor past ±2 in a cell that differs from the clean one only by an O atom or an added H. r²SCAN relaxed the likeliest forms, and any that were built by rule, with the charge +3, +2, +1, 0, −1, −2, −3 or −4 when bare and +1, 0, −1 or −2 with the passivant. In each charge that the bare defect or the passivated one held, it also relaxed any new form among the lowest two that another learned potential found from those forms and 32 or more distortions. For the bare and the passivated defect that search had two rounds, whose starts and forms are counted together, repeats included. The second had more and other distortions, and handed up to twice as many forms to r²SCAN. Forms in which two of the alloy's own unlike atoms had changed places were dropped, and the lowest were relaxed again with those changed back. HSE06 relaxed the lowest of them, and further starts. Each charge's lowest state was then solved again with a free spin and a search for lower electronic states. A charge counts only if it stays at the defect, and its periodic images are removed by this study's own solution of Komsa and Pasquarello's model for layered dielectrics. The single points are only of the charges that HSE06 holds. So small a cell can't show a shallow level. A layer's band edges are calculated apart, in the same functional on a k-mesh, and lined up by the potential at its inner atoms. They are the bulk material's, and lack a thin layer's confinement, though a monolayer's are those of the lone sheet. A crystal's have r²SCAN's shift from spin–orbit coupling, which nothing else has, and a glass's lie in the tails of its bands. No energy has vibrations or temperature.", "known_errors": "Against 10 measured activation energies of H₂'s reaction with dangling bonds and of the H's loss, with zero-point terms, HSE06 was 0.35 eV off on average (16% of their size). That missed our marks, but beat predicting no change between like cases. The others' mean misses were: HISS 0.36 eV (17%), r²SCAN 0.39 eV (18%). At the Si and Ge of a channel, its barriers counted from H₂ in the gas were on average 0.33 eV too low (21%), and its energies to free an H atom 0.48 eV too high (18%). Some of the measured barriers count from H₂ dissolved in the oxide, which could move that first error by 0.1 eV (6%) either way. Those are all in Si, SiGe, SiC or SiO₂, and no other material's, passivant's or step's energy was checked. r²SCAN's anharmonic X–H stretches were on average 2.6% from 12 measured ones, some of them on free surfaces. That failed our check, as it did no better between like cases than predicting no change. Against 10 measured levels of dangling bonds at Si and SiC under SiO₂, HSE06 was 0.58 eV off on average (28% of the gap). That failed our check, as it did no better between like cases than predicting no change. On Si its +1/0 levels were on average 0.31 eV too low (28%), and its 0/−1 levels 0.13 eV too high (12%). On SiC those of a C adatom over a second-layer C, which may not be the measured centre, were 2.01 eV too high (62%). Against 46 measured levels of main-group defects in bulk crystals, placed in the middle of such stacks' channels, HSE06 gave a value for 43, and was 0.13 eV off on average (7% of the gap). That missed our marks, but beat predicting no change between like cases. Against 24 measured levels of transition metals placed likewise, HSE06 was 0.18 eV off on average (13% of the gap). That passed our check. Against 9 measured levels in insulators, which are less surely assigned, HSE06 gave a value for 7, and was 0.54 eV off on average (8% of the insulator's calculated gap), mostly too low. That missed our marks, but beat predicting no change between like cases. Against 36 measured valence offsets at insulators, HSE06 was 0.73 eV off on average (36% of their size), mostly too low. That missed our marks, but beat predicting no change between like cases. HSE06's isotropic hyperfine couplings were a median of 22% from 9 measured ones. That missed our marks, but beat predicting no change between like cases. This stack's HSE06 barrier for holes from In₀.₅Ga₀.₅As into amorphous Al₂O₃, as a mean over its interfaces, is 0.50 eV (19%) under one laboratory's measurement. This stack's HSE06 barrier for electrons from the valence edge of In₀.₅Ga₀.₅As into amorphous Al₂O₃, as a mean over its interfaces, is 0.08 eV (2%) under the median of 2 laboratories' measurements. A 4×4 k-mesh moved r²SCAN's formation energies of seven defects by up to 0.03 eV (about 1%) in a stack on Si that is 12 Å wide, and a Si vacancy's by 0.18 eV (about 5%) in one of 11 Å. The search for forms had one round unless the method says two, and it can miss a lower one, above all in a glass. After one round, a harder search put some charge over 0.1 eV lower in r²SCAN in 18 of 70 random defects, by 0.55 eV on average (19% of those formation energies) and up to 1.3. After two, a third round did so in 8 of 50 others, by 0.47 eV on average (23% of those formation energies) and up to 1.0. A state with fewer than two unpaired electrons had our DFT code's light search for lower electronic states, and its standard one lowered none of 180 such states. In 139 defects, VASP's r²SCAN levels on the same structures differed by 0.02 eV on average (0.8% of the first layer's HSE06 gap). In 73 cases drawn at random, a wider search from another seed found a passivated form over 0.1 eV lower in r²SCAN for 21, by up to 3.44 eV (74% of its binding energy). In 69 cases, VASP's r²SCAN binding energy on the same structures differed by 0.03 eV on average (0.5%).", "notes": ["Bare: In HSE06 these atoms have left their sites in the clean stack, by up to 1.9 Å: in charge +1, 0, −1, −2 and −3, In99. The energies and levels of such a charge include that rearrangement.", "Bare: At a level outside the gap of In₀.₅Ga₀.₅As, one of the two charges would in time give its carrier to those bands. It stays at the defect here, since this thin cell's gap is wider or its own atoms hold it.", "With the passivant: None of the other charges that were tried gave HSE06 a deep level in that range. This cell can't show a shallow level.", "Bare: In a separate study of the same states, a cell of twice the area moved HSE06's level +2/+1 by +0.11 eV (21% of the gap), 0/−1 by +0.12 eV (24% of the gap), −1/−2 by -0.28 eV (53% of the gap) and −2/−3 by +0.15 eV (29% of the gap). So the levels aren't converged to better than that."], "conventions": "Edges, levels and orbitals count from each functional's own valence edge of In₀.₅Ga₀.₅As, where that layer comes nearest to the bare defect. A built-in field makes that edge vary with depth, which moves any energy that changes the charge. A binding energy is what it takes to remove the passivant, and a reaction energy is negative where passivation gives energy off. An energy at an edge or at mid-gap has the Fermi level there in In₀.₅Ga₀.₅As, and each defect in its lowest held charge. Atoms keep their numbers in the clean stack, added ones follow those, and z runs across the layers. Each near atom is at its periodic image nearest the defect, so a bond may cross the cell's edge. An IAO charge is an atom's charge in our DFT code's intrinsic atomic orbitals.", "band_edges_eV": {"HSE06": {"In₀.₅Ga₀.₅As": {"valence": 0.0, "conduction": 0.52}, "amorphous Al₂O₃": {"valence": -2.37, "conduction": 3.06}}, "HISS": {"In₀.₅Ga₀.₅As": {"valence": 0.0, "conduction": 0.84}, "amorphous Al₂O₃": {"valence": -2.88, "conduction": 3.63}}, "TASK": {"In₀.₅Ga₀.₅As": {"valence": 0.0, "conduction": 0.83}, "amorphous Al₂O₃": {"valence": -1.91, "conduction": 4.21}}, "r²SCAN": {"In₀.₅Ga₀.₅As": {"valence": 0.0, "conduction": 0.19}, "amorphous Al₂O₃": {"valence": -1.75, "conduction": 2.62}}, "G₀W₀ from HSE06, in the bulk crystal, on HSE06's scale, with no like correction to the defect's levels": {"known_error": "G₀W₀'s edges aren't shown to be better than the hybrids'. It has no vertex terms or vibrations, its gap of Si is 1.41 eV, or 26% over the 1.12 measured at room temperature, and a start from r²SCAN made seven crystals' gaps 6 to 15% narrower.", "In₀.₅Ga₀.₅As": {"valence": -0.53, "conduction": 0.14}}}, "binding_energy_eV": {"against a free N atom": {"with both in charge 0": {"HSE06": 5.46, "HISS": 5.42, "r²SCAN": 5.49}, "at the valence edge": {"HSE06": 4.73, "HISS": 4.49, "r²SCAN": 5.05}, "at mid-gap": {"HSE06": 4.99, "HISS": 4.91, "r²SCAN": 5.15}, "at the conduction edge": {"HSE06": 5.25, "HISS": 5.32, "r²SCAN": 5.24}}}, "reaction_energy_at_mid-gap_eV": {"from NH₃, giving off 3/2 H₂": {"HSE06": 1.03, "HISS": 1.01}}, "effect on the gap of In₀.₅Ga₀.₅As": {"bare, it has the charge +1 across the gap, as a fixed charge or an ionised donor; with the passivant, it is neutral across the gap": ["HSE06", "HISS", "r²SCAN"]}, "lowest_held_charges_as_the_Fermi_level_rises_through_that_gap": {"bare": {"HSE06": ["+1"], "HISS": ["+1"], "TASK": ["+1", "0", "−1"], "r²SCAN": ["+1"]}, "passivated": {"HSE06": ["0"], "HISS": ["0"], "r²SCAN": ["0"]}}, "charge_transition_levels_eV": {"bare": {"+3/+2, which are never the lowest together in HSE06": {"HSE06": 0.21, "TASK": -0.17, "r²SCAN": -0.05}, "+3/+1": {"HSE06": -0.4, "HISS": -0.27, "TASK": -0.74, "r²SCAN": -0.62}, "+1/0": {"HISS": 0.94, "TASK": 0.5, "r²SCAN": 0.44}, "−1/−3": {"HSE06": 1.46, "HISS": 1.72, "TASK": 1.57, "r²SCAN": 1.17}}, "passivated": "No deep level was found."}, "agreement_of_the_functionals": {"spread_of_the_binding_energy_at_mid-gap": "0.24 eV, or 5% of HSE06's binding energy", "all_give_the_reaction_with_the_elements_one_sign": true, "all_give_one_effect_on_the_gap": true}, "bare_at_mid-gap_in_HSE06": [{"charge": "+1", "net_spin_moment_mu_B": 0, "atoms": [{"atom": "Ga84", "bonds_angstrom": {"As92": 2.464, "As74": 2.495, "As75": 2.507, "In99": 2.944}, "bond_angles_degrees": [81.7, 106.8, 107.2, 110.1, 115.7, 130.1], "iao_charge": 0.06, "iao_charge_in_the_clean_stack": 0.11}, {"atom": "Ga98", "bonds_angstrom": {"O110": 1.849, "O107": 1.861, "O113": 1.9, "As90": 2.331}, "bond_angles_degrees": [85.5, 101.9, 106.5, 107.9, 110.7, 133.2], "iao_charge": 0.85, "iao_charge_in_the_clean_stack": 0.67}, {"atom": "In81", "bonds_angstrom": {"As94": 2.577, "As78": 2.579, "As73": 2.59}, "bond_angles_degrees": [116.0, 117.4, 118.0], "iao_charge": 0.4, "iao_charge_in_the_clean_stack": 0.25}, {"atom": "In99", "bonds_angstrom": {"O105": 2.165, "O111": 2.237, "O137": 2.245, "Ga84": 2.944}, "bond_angles_degrees": [79.0, 82.0, 91.6, 104.1, 112.0, 162.1], "iao_charge": 0.78, "iao_charge_in_the_clean_stack": 0.95}, {"atom": "As96", "bonds_angstrom": {"Ga104": 2.439, "Ga88": 2.472, "In83": 2.617}, "bond_angles_degrees": [94.6, 98.1, 99.5], "iao_charge": -0.2, "iao_charge_in_the_clean_stack": -0.18}, {"atom": "O184", "bonds_angstrom": {"Al202": 1.709, "Al143": 1.786, "Al207": 1.833}, "bond_angles_degrees": [89.6, 127.3, 135.0], "iao_charge": -0.92, "iao_charge_in_the_clean_stack": -0.9}, {"atom": "In101", "bonds_angstrom": {"O108": 2.123, "O235": 2.199, "As95": 2.602, "As90": 2.748}, "bond_angles_degrees": [90.1, 106.1, 108.6, 109.5, 117.2, 123.4], "iao_charge": 0.89, "iao_charge_in_the_clean_stack": 0.93}, {"atom": "O113", "bonds_angstrom": {"Al180": 1.787, "Al210": 1.84, "Ga98": 1.9}, "bond_angles_degrees": [94.2, 126.4, 138.4], "iao_charge": -0.87, "iao_charge_in_the_clean_stack": -0.89}], "distances_across_the_defect_angstrom": {"Ga84–In99": 2.94, "Ga98–In99": 4.06, "Ga84–In81": 4.58, "In81–In99": 4.59, "Ga98–In81": 5.11, "Ga84–Ga98": 5.23}, "new_bonds_angstrom": {"Ga84–In99": 2.94, "Ga98–O113": 1.9, "In99–O137": 2.24, "Al143–O184": 1.79}, "broken_bonds_angstrom": {"As96–In99": 3.88, "In99–O184": 3.67, "In101–O113": 2.91, "O112–Al143": 3.05}, "largest_move_of_a_host_atom_angstrom": {"within 5 Å": 1.59, "beyond": 0.49}, "localised_orbitals": [{"eV": 1.21, "spin": "both", "filling": 0.0, "share_on_the_near_atoms": 0.51, "largest_shares": {"Ga84": 0.12, "In81": 0.12, "In99": 0.09, "As92": 0.03}}, {"eV": 1.44, "spin": "both", "filling": 0.0, "share_on_the_near_atoms": 0.46, "largest_shares": {"In81": 0.17, "Ga84": 0.07, "In99": 0.06, "As73": 0.04}}], "included_correction_for_periodic_images_eV": 0.04}], "passivated_in_HSE06": [{"charge": "0", "net_spin_moment_mu_B": 0, "atoms": [{"atom": "N263", "bonds_angstrom": {"Ga84": 1.902, "In99": 2.036, "In81": 2.138}, "bond_angles_degrees": [110.8, 119.4, 126.5], "iao_charge": -0.9}, {"atom": "As96", "bonds_angstrom": {"Ga104": 2.431, "Ga88": 2.475, "In83": 2.63}, "bond_angles_degrees": [96.0, 98.1, 99.8], "iao_charge": -0.22, "iao_charge_in_the_clean_stack": -0.18}, {"atom": "In99", "bonds_angstrom": {"N263": 2.036, "O105": 2.107, "O111": 2.125, "O137": 2.207}, "bond_angles_degrees": [82.0, 83.0, 111.5, 116.8, 123.7, 129.8], "iao_charge": 1.18, "iao_charge_in_the_clean_stack": 0.95}, {"atom": "O184", "bonds_angstrom": {"Al202": 1.709, "Al143": 1.794, "Al207": 1.838}, "bond_angles_degrees": [89.1, 128.9, 133.6], "iao_charge": -0.92, "iao_charge_in_the_clean_stack": -0.9}, {"atom": "In101", "bonds_angstrom": {"O108": 2.128, "O235": 2.22, "As95": 2.591, "As90": 2.735}, "bond_angles_degrees": [91.2, 104.6, 110.0, 110.5, 117.4, 122.1], "iao_charge": 0.86, "iao_charge_in_the_clean_stack": 0.93}, {"atom": "O113", "bonds_angstrom": {"Al180": 1.781, "Al210": 1.841, "Ga98": 1.908}, "bond_angles_degrees": [94.0, 126.9, 139.0], "iao_charge": -0.87, "iao_charge_in_the_clean_stack": -0.89}, {"atom": "O112", "bonds_angstrom": {"Al180": 1.691, "Ga100": 1.772}, "bond_angles_degrees": [164.7], "iao_charge": -0.89, "iao_charge_in_the_clean_stack": -0.86}, {"atom": "Al143", "bonds_angstrom": {"O162": 1.726, "O105": 1.726, "O184": 1.794, "O238": 1.796}, "bond_angles_degrees": [86.1, 92.3, 104.8, 117.0, 123.3, 126.0], "iao_charge": 1.34, "iao_charge_in_the_clean_stack": 1.33}], "new_bonds_angstrom": {"In81–N263": 2.14, "Ga84–N263": 1.9, "Ga98–O113": 1.91, "In99–O137": 2.21, "In99–N263": 2.04, "Al143–O184": 1.79}, "broken_bonds_angstrom": {"As96–In99": 3.8, "In99–O184": 3.47, "In101–O113": 3.04, "O112–Al143": 3.05}, "largest_move_of_a_host_atom_angstrom": {"within 5 Å": 1.4, "beyond": 0.57}, "included_correction_for_periodic_images_eV": -0.03, "near_atoms_angstrom": {"N263": [0.0, 0.0, 0.0], "Ga84": [1.08, 1.08, -1.14], "In99": [-0.05, 0.77, 1.88], "In81": [-1.42, -1.35, -0.86], "O105": [-0.23, 2.87, 2.04], "O111": [-0.94, -0.21, 3.54], "As74": [2.61, -0.23, -2.59], "As92": [2.63, 2.59, 0.21], "O107": [-0.13, -2.78, 2.48], "As75": [-0.13, 2.79, -2.54], "O137": [1.59, 1.07, 3.33], "As73": [-0.07, -3.01, -2.5], "Ga98": [1.68, -2.94, 2.06], "As78": [-3.2, -0.19, -2.5], "As96": [-3.19, 2.5, 0.62], "O110": [2.62, -1.58, 2.9], "Al145": [-0.56, -1.9, 3.95], "Ga100": [1.13, 4.1, 1.4], "In83": [-1.89, 4.09, -1.03], "As90": [2.92, -3.58, 0.2], "Ga88": [-4.56, 1.3, -1.06], "Al143": [-0.92, 3.42, 3.53], "Al202": [-1.3, 0.66, 5.03], "O184": [-1.81, 2.21, 4.51], "O113": [2.26, -4.02, 3.53], "O238": [0.45, 3.45, 4.69], "Al210": [2.65, -2.57, 4.6], "O112": [1.58, 5.02, 2.85], "O162": [-2.33, 4.41, 3.69], "Ga104": [-4.8, 4.17, 1.36], "In101": [4.76, -4.64, 1.92], "Al207": [-2.73, 3.58, 5.32], "O108": [-5.69, -3.31, 2.8], "Al180": [2.36, -5.74, 3.97], "O235": [4.17, 5.74, 3.58], "As95": [5.88, 5.77, 0.0]}}], "higher_forms_with_the_passivant": {"charge 0": {"HSE06": [{"eV_higher": 0.22, "net_spin_moment_mu_B": 0, "new_bonds_angstrom": {"In81–N263": 2.38, "Ga84–N263": 2.05, "Ga98–N263": 2.07, "In99–O137": 2.18, "In99–N263": 2.11, "Al143–O184": 1.81}, "broken_bonds_angstrom": {"As96–In99": 3.79, "In99–O184": 3.35, "O112–Al143": 2.86}}], "r²SCAN": [{"eV_higher": 0.13, "net_spin_moment_mu_B": 0, "new_bonds_angstrom": {"In81–N263": 2.38, "Ga84–N263": 2.05, "Ga98–N263": 2.07, "In99–O137": 2.19, "In99–N263": 2.12, "Al143–O184": 1.82}, "broken_bonds_angstrom": {"As96–In99": 3.77, "In99–O184": 3.34, "O112–Al143": 2.78}}]}}, "charges_tried_and_not_held_with_the_passivant": {"HSE06": {"+1": "a hole lay in the stack's own filled states, wholly or in part"}, "r²SCAN": {"+1": "a hole lay in the stack's own filled states, wholly or in part"}}, "run_times": ["r²SCAN relaxation in our DFT code, 92 runs (261 to 262 atoms): 176 to 4,841 s each on 16 vCPUs (AMD EPYC, AMD EPYC 9755, AMD EPYC 9R45, Intel Xeon, Intel Xeon 6975P-C, Intel Xeon Platinum 8259CL).", "search of the defect's forms with the learned potential PET-MAD, 4 runs (261 to 262 atoms): 305 to 461 s each on 16 vCPUs (AMD EPYC).", "r²SCAN single point with a search for lower states in our DFT code, 4 runs (262 atoms): 114 to 368 s each on 32 vCPUs (AMD EPYC, AMD EPYC 9755).", "r²SCAN rough single points on the proposed forms in our DFT code, 6 runs (261 to 262 atoms): 156 to 369 s each on 16 vCPUs (AMD EPYC, AMD EPYC 9755, AMD EPYC 9R45, Intel Xeon, Intel Xeon 6975P-C).", "relaxations with a learned potential, and not DFT, 20 runs (261 to 262 atoms): 6 to 20 s each on one shared H100.", "r²SCAN single point with a search for lower states in our DFT code, 10 runs (261 atoms): 15 to 19 s each on one H100.", "HSE06 relaxation in our DFT code, 17 runs (261 to 262 atoms): 275 to 1,983 s each on 32 vCPUs (AMD EPYC, AMD EPYC 9755, Intel Xeon).", "HSE06 single point with a search for lower states in our DFT code (262 atoms): 55 s on one H200.", "HSE06 single point with a search for lower states in our DFT code, 11 runs (261 to 262 atoms): 54 to 77 s each on one H100.", "r²SCAN relaxation in our DFT code, 4 runs (261 to 262 atoms): 17 to 24 s each on one H100.", "HSE06 relaxation in our DFT code, 3 runs (261 atoms): 31 to 56 s each on one H100.", "HISS single point with a search for lower states in our DFT code, 9 runs (261 to 262 atoms): 69 to 81 s each on one H100.", "TASK single point with a search for lower states in our DFT code, 6 runs (261 atoms): 16 to 22 s each on one H100.", "TASK single point with a search for lower states in our DFT code, 2 runs (261 to 262 atoms): 143 to 200 s each on 32 vCPUs (AMD EPYC)."]}